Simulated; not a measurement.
{"material": "amorphous B₀.₉Nb₀.₁O₁.₆ on GaN", "family": "amorphous insulators on GaN and silicon carbide", "design": {"channel": "GaN", "host": "B", "guest": "Nb", "share": 0.1, "nitrogen": 0}, "what": "band alignment of amorphous B₀.₉Nb₀.₁O₁.₆ on GaN(0001)", "method": "The line-up is the mean of 10 stacks in r²SCAN, and the insulator's edges are the median of 6 vibrating cells in dielectric-dependent PBE0. All were quenched with the learned potential PET-MAD. The channel's edges are HSE06's, with spin–orbit coupling. The code is our DFT code, but for the channel's lattice and spin–orbit shift and the permittivity, which are VASP's. The interfaces are abrupt, with no interlayer. A stack has a gap if r²SCAN gives it over 0.3 eV at its one k-point. The others are averaged in, and the barriers are unsound if they are the majority. The optical permittivity is from r²SCAN in VASP.", "check_against_measurements": {"summary": "Barriers for holes were compared with 18 photoemission values from three groups, mostly of simple oxides on GaN. A change of insulator within one group's values was 0.63 eV off, against 1.03 eV for predicting no change, but among the metal oxides alone it was hardly better than predicting no change. Barriers for electrons failed the same check (1.6 eV off, no better than no change), and oxynitrides, the interface's own dipole and the other properties are unchecked.", "properties": {"barrier for holes": {"bar": "missed, with an error in a change of 0.63 eV, where 0.5 was allowed and predicting no change gives 1.03", "least_change_taken_as_resolved": "0.65 eV"}}, "failed": {"barrier for electrons": "an error in a change of 1.63 eV, against a bar of 0.50 and 1.60 for predicting no change"}}, "known_limit": "Against 12 measured cases on GaN and SiC, ten of this method's conduction edges were within about 0.8 eV, as often high as low. MgO's was about 3 eV too low, and that of an oxide of Al and Ti 1.5 eV too high. So a change in the barrier for electrons between insulators was no better than predicting none.", "caveats": ["By our own rule, a cell is partly crystallised if its cations' strongest Bragg peak is over half a perfect crystal's. Glassy ones have 0.15 to 0.4 of it, and some lie between.", "The hybrid's gaps of these glasses can miss those of real films by about 2 eV either way. Silica's is 9.9 eV against a measured 8.9 (Afanas'ev and Stesmans, 2000), and MgO's barriers on GaN are 2.3 eV for holes and 0.1 for electrons, against a measured 1.2 and 2.8 (Supardan and colleagues, 2019)."], "percent_of_stacks_with_a_gap": 90.0, "channel_gap_ev": 3.154, "values": {"electron_barrier_ev": 2.529, "hole_barrier_ev": 2.28, "insulator_gap_ev": 7.964, "density_g_cm3": 1.904, "optical_permittivity": 2.176}, "standard_errors_of_sampling": {"electron_barrier_ev": 0.327, "hole_barrier_ev": 0.208, "insulator_gap_ev": 0.261, "density_g_cm3": 0.044, "optical_permittivity": 0.036}, "partly_crystallised_but_counted_with_the_rest": {"stacks": "0 of 10", "cells_of_the_glass": "0 of 6"}, "definitions": "The barrier for holes is the channel's valence edge less the insulator's, and that for electrons is the insulator's conduction edge less the channel's. By our own rule, the glass's valence edge passes over one filled level for every 20 anions, which in oxides usually puts it 0.2 to 0.7 eV under the highest, and with nitrogen can put it further. Its conduction edge passes over up to as many empty levels that are spread over fewer than ten atoms.", "run_times": ["r²SCAN and HSE06 on the channel's crystal in our DFT code (4 atoms): 11 s on 16 vCPUs (Intel Xeon).", "melt, quench and vibrations of the glass with PET-MAD, 6 runs (130 atoms): 2,353 to 3,696 s each on 4 vCPUs (AMD EPYC).", "r²SCAN relaxation of the glass in our DFT code, 6 runs (130 atoms): 389 to 1,082 s each on 16 vCPUs (AMD EPYC, Intel Xeon).", "levels of the glass in our DFT code, once with HSE06 and twice with dielectric-dependent PBE0, 6 runs (130 atoms): 243 to 851 s each on 16 vCPUs (AMD EPYC, Intel Xeon).", "melt and quench of the insulator on the channel with PET-MAD, 10 runs (307 atoms): 897 to 2,189 s each on 16 vCPUs (AMD EPYC, Intel Xeon).", "r²SCAN relaxation of the stack in our DFT code, 10 runs (397 atoms): 556 to 1,227 s each on 16 vCPUs (AMD EPYC, Intel Xeon)."]}